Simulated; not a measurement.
{"formula": "Hf5Rh6In", "space_group": "Immm", "property": "plasma frequency and Fermi velocity", "method": {"name": "r²SCAN", "program": "The DFT code and BoltzTraP2 26.3.1", "known_error": "In our tests on 28 metals, its plasma frequencies missed the measured ones by 13% in the median and were mostly too high, most of all in the magnets Fe and FeSn, at 1.7 and 2.6 times the measured."}, "notes": ["BoltzTraP2 interpolated the bands from 3306 irreducible k-points. The sums over the Fermi surface are at 300 K, without spin–orbit coupling. The plasma frequency is Drude's, unscreened. All electrons are taken to have one mean free path λ, which isn't calculated. Correlations that make electrons heavier are left out."], "values": {"plasma_frequency_eV": 3.47, "rms_fermi_velocity_1e5_m_per_s": 3.67, "resistivity_times_mean_free_path_1e-16_ohm_m2": 16.2, "lowest_plasma_frequency_eV": 2.48, "highest_plasma_frequency_eV": 4.39, "resistivity_times_mean_free_path_along_best_axis_1e-16_ohm_m2": 11.0, "resistivity_times_mean_free_path_along_worst_axis_1e-16_ohm_m2": 26.1}, "structure": {"cell": {"a": 4.669, "b": 6.233, "c": 14.129}, "sites": [["Hf", "2a", 0, 0, 0], ["Hf", "4i", 0, 0, 0.3379], ["Hf", "4j", 0.5, 0, 0.1648], ["Rh", "4h", 0, 0.2612, 0.5], ["Rh", "8l", 0, 0.2474, 0.1745], ["In", "2d", 0.5, 0, 0.5]], "relaxed_in": "r²SCAN", "starting_structure": "a calculated one from the Alexandria database"}, "ground_state": {"method": "r²SCAN", "program": "dft", "energy_above_hull_meV_per_atom": 43, "magnetic_order": "none"}, "notes_on_the_results": {"notes": ["The plasma frequency is 4.39 eV along a, 3.28 along c and 2.48 along b, with a root mean square of 3.47. On their own k-mesh, these sums have 0.59 states per eV and atom at the Fermi level.", "The resistivity times λ is 11.0 × 10⁻¹⁶ Ω m² along a, 17.9 along c and 26.1 along b, with a harmonic mean of 16.2."]}, "run_times": {"this_property": ["r²SCAN single point with band energies, 13 runs (12 atoms, 240 k-points): from 10 s (bands at 77 k-points) to 87 s (bands at 826 k-points) on 16 vCPUs, summing to 8.1 min.", "BoltzTraP2, band interpolation and Boltzmann transport, 4 runs (12 atoms, 9 bands): from 6 s (77 irreducible k-points) to 16 s (1,178 irreducible k-points) on 4 vCPUs (AMD EPYC), summing to 38 s.", "BoltzTraP2, band interpolation and Boltzmann transport (12 atoms, 9 bands, 3,306 irreducible k-points): 32 s on 32 vCPUs (AMD EPYC).", "Together these used 2.5 vCPU-hours."]}}